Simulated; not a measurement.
{"material": "amorphous Ga₀.₆Be₀.₄O₀.₇₉N₀.₃₄ on GaN", "family": "amorphous insulators on GaN and silicon carbide", "design": {"channel": "GaN", "host": "Ga", "guest": "Be", "share": 0.4, "nitrogen": 0.3}, "what": "one cell of amorphous Ga₀.₆Be₀.₄O₀.₇₉N₀.₃₄", "formula": "Be26Ga39N21O53", "method": "Quenched from the melt with the learned potential PET-MAD, which also gave the vibrations, and relaxed with its cell in r²SCAN (our DFT code). The gap with vibrations is from one snapshot, so its difference from the gap at rest is noisy. A gap is at Γ. It passes over one filled level for every 20 anions, and up to as many empty ones that are spread over fewer than ten atoms. The optical permittivity is from r²SCAN in VASP.", "check_against_measurements": {"summary": "Barriers for holes were compared with 18 photoemission values from three groups, mostly of simple oxides on GaN. A change of insulator within one group's values was 0.63 eV off, against 1.03 eV for predicting no change, but among the metal oxides alone it was hardly better than predicting no change. Barriers for electrons failed the same check (1.6 eV off, no better than no change), and oxynitrides, the interface's own dipole and the other properties are unchecked.", "properties": {"barrier for holes": {"bar": "missed, with an error in a change of 0.63 eV, where 0.5 was allowed and predicting no change gives 1.03", "least_change_taken_as_resolved": "0.65 eV"}}, "failed": {"barrier for electrons": "an error in a change of 1.63 eV, against a bar of 0.50 and 1.60 for predicting no change"}}, "known_limit": "Against 12 measured cases on GaN and SiC, ten of this method's conduction edges were within about 0.8 eV, as often high as low. MgO's was about 3 eV too low, and that of an oxide of Al and Ti 1.5 eV too high. So a change in the barrier for electrons between insulators was no better than predicting none.", "caveats": ["By our own rule, a cell is partly crystallised if its cations' strongest Bragg peak is over half a perfect crystal's. Glassy ones have 0.15 to 0.4 of it, and some lie between.", "The hybrid's gaps of these glasses can miss those of real films by about 2 eV either way. Silica's is 9.9 eV against a measured 8.9 (Afanas'ev and Stesmans, 2000), and MgO's barriers on GaN are 2.3 eV for holes and 0.1 for electrons, against a measured 1.2 and 2.8 (Supardan and colleagues, 2019)."], "quench_ps": 15.0, "partly_crystallised": false, "density_g_cm3": 4.297, "optical_permittivity_zz": 3.616, "gap_ev": {"r2scan": 2.566, "hse06": 3.512, "dielectric_dependent_pbe0": 4.467, "dielectric_dependent_pbe0_with_vibrations": 4.225}, "cations": {"Be": {"anions_around": 3.346, "median_bond_angstrom": 1.605}, "Ga": {"anions_around": 4.128, "median_bond_angstrom": 1.905}}, "largest_force_left_ev_angstrom": 0.024, "structure_from_learned_potential": {"lattice_angstrom": [[11.719, 0.0, 0.0], [0.0, 11.719, 0.0], [0.0, 0.0, 11.719]], "sites_fractional": [["O", 0.8124, 0.0932, 0.9426], ["Be", 0.9426, 0.8893, 0.8456], ["O", 0.8657, 0.3104, 0.9987], ["O", 0.7111, 0.7128, 0.2298], ["Be", 0.8201, 0.964, 0.9756], ["O", 0.4393, 0.0945, 0.157], ["Be", 0.96, 0.884, 0.1225], ["Be", 0.8067, 0.4244, 0.974], ["Ga", 0.0901, 0.2174, 0.812], ["O", 0.9281, 0.7233, 0.1416], ["Ga", 0.786, 0.208, 0.5538], ["N", 0.6297, 0.8867, 0.6199], ["N", 0.6118, 0.2132, 0.8114], ["O", 0.1238, 0.8095, 0.3559], ["Ga", 0.0109, 0.6312, 0.245], ["O", 0.3369, 0.4731, 0.7062], ["Ga", 0.2917, 0.0459, 0.156], ["Ga", 0.777, 0.9315, 0.5532], ["Ga", 0.6944, 0.4786, 0.5642], ["O", 0.4122, 0.2727, 0.73], ["Be", 0.0464, 0.6424, 0.6736], ["O", 0.5053, 0.3483, 0.1441], ["Be", 0.9645, 0.0596, 0.6661], ["O", 0.2717, 0.0726, 0.7247], ["Ga", 0.6487, 0.4113, 0.1762], ["N", 0.7814, 0.5637, 0.4528], ["Ga", 0.2963, 0.6215, 0.6592], ["N", 0.0281, 0.3613, 0.7414], ["Be", 0.3112, 0.3522, 0.7659], ["O", 0.3437, 0.8723, 0.844], ["N", 0.5468, 0.7088, 0.4394], ["O", 0.1828, 0.9755, 0.9159], ["Be", 0.5216, 0.9699, 0.5917], ["Ga", 0.2804, 0.287, 0.4382], ["O", 0.5679, 0.4576, 0.7921], ["Ga", 0.6624, 0.1218, 0.9305], ["Ga", 0.8917, 0.4402, 0.7215], ["Be", 0.3739, 0.1354, 0.6668], ["Ga", 0.7486, 0.8708, 0.2377], ["O", 0.4835, 0.0571, 0.6809], ["Be", 0.8308, 0.7535, 0.8739], ["Ga", 0.1291, 0.4524, 0.826], ["O", 0.5597, 0.7784, 0.8351], ["Ga", 0.2769, 0.2737, 0.0051], ["Be", 0.5336, 0.3909, 0.3897], ["Ga", 0.6823, 0.5863, 0.8263], ["O", 0.9741, 0.3328, 0.4692], ["O", 0.6306, 0.16, 0.574], ["O", 0.6045, 0.2708, 0.3751], ["O", 0.9938, 0.9516, 0.7368], ["N", 0.074, 0.151, 0.6548], ["Be", 0.9798, 0.8268, 0.6828], ["O", 0.8397, 0.0688, 0.6167], ["O", 0.5949, 0.9834, 0.8975], ["O", 0.8657, 0.8126, 0.6064], ["Ga", 0.4783, 0.42, 0.6715], ["N", 0.03, 0.1528, 0.9471], ["Be", 0.496, 0.2123, 0.0893], ["Ga", 0.6655, 0.6214, 0.3545], ["Be", 0.8909, 0.9914, 0.3416], ["Ga", 0.3919, 0.6647, 0.3883], ["Ga", 0.1748, 0.7879, 0.1283], ["N", 0.9576, 0.7434, 0.8175], ["Ga", 0.0016, 0.2084, 0.3544], ["O", 0.2005, 0.3959, 0.5233], ["O", 0.797, 0.8839, 0.8497], ["O", 0.7235, 0.9144, 0.0698], ["O", 0.2607, 0.008, 0.3085], ["Ga", 0.7908, 0.6428, 0.0964], ["O", 0.1579, 0.6006, 0.7493], ["Ga", 0.0719, 0.3053, 0.5921], ["O", 0.5138, 0.8531, 0.0849], ["Be", 0.1732, 0.2703, 0.2033], ["Ga", 0.1667, 0.7955, 0.5021], ["O", 0.4621, 0.9561, 0.4718], ["N", 0.3626, 0.1679, 0.5154], ["N", 0.0044, 0.0544, 0.3835], ["Ga", 0.0823, 0.6846, 0.8902], ["O", 0.5428, 0.4296, 0.5301], ["Be", 0.7295, 0.2481, 0.3339], ["O", 0.4228, 0.716, 0.686], ["Ga", 0.5165, 0.1882, 0.47], ["O", 0.4054, 0.3446, 0.3617], ["N", 0.7659, 0.4856, 0.0944], ["N", 0.2047, 0.1671, 0.1074], ["O", 0.9571, 0.9274, 0.9824], ["O", 0.3016, 0.8864, 0.0981], ["O", 0.2084, 0.9528, 0.5449], ["O", 0.5851, 0.4904, 0.3052], ["O", 0.1585, 0.6427, 0.1754], ["O", 0.0097, 0.2491, 0.185], ["Ga", 0.3162, 0.023, 0.4533], ["N", 0.771, 0.351, 0.6347], ["Ga", 0.1051, 0.9586, 0.3148], ["N", 0.7884, 0.4618, 0.845], ["Be", 0.2727, 0.9825, 0.8185], ["Be", 0.0709, 0.1806, 0.0765], ["Ga", 0.5226, 0.8553, 0.3644], ["O", 0.0796, 0.7601, 0.6237], ["N", 0.9443, 0.5595, 0.6252], ["O", 0.1677, 0.2559, 0.3355], ["O", 0.9971, 0.4839, 0.1662], ["Be", 0.2586, 0.8686, 0.9494], ["O", 0.8184, 0.1884, 0.4029], ["O", 0.1913, 0.754, 0.9724], ["O", 0.4275, 0.2337, 0.9673], ["O", 0.6098, 0.9466, 0.273], ["N", 0.2469, 0.3857, 0.1297], ["Ga", 0.8245, 0.6635, 0.5899], ["Be", 0.0635, 0.0168, 0.95], ["O", 0.8837, 0.9441, 0.2151], ["Be", 0.8986, 0.1881, 0.9616], ["O", 0.0896, 0.5365, 0.9529], ["Ga", 0.6519, 0.9024, 0.7779], ["O", 0.324, 0.5417, 0.316], ["Be", 0.5831, 0.1408, 0.6959], ["Be", 0.1724, 0.0499, 0.6398], ["Be", 0.4336, 0.7938, 0.7967], ["N", 0.22, 0.322, 0.8596], ["N", 0.6805, 0.6211, 0.6632], ["N", 0.0448, 0.5741, 0.3865], ["Ga", 0.6915, 0.3468, 0.7829], ["Be", 0.4081, 0.8283, 0.1527], ["Ga", 0.9369, 0.4964, 0.4675], ["N", 0.2711, 0.6613, 0.5042], ["Ga", 0.1408, 0.5009, 0.1003], ["N", 0.7302, 0.6908, 0.9504], ["Ga", 0.6246, 0.8155, 0.9813], ["Ga", 0.5701, 0.0033, 0.1266], ["Ga", 0.1925, 0.5363, 0.4223], ["O", 0.404, 0.7861, 0.2781], ["Be", 0.4798, 0.2424, 0.849], ["Ga", 0.5693, 0.7269, 0.6051], ["O", 0.793, 0.9203, 0.4005], ["Ga", 0.3769, 0.4151, 0.2213], ["Ga", 0.8924, 0.3641, 0.1493], ["O", 0.6184, 0.1495, 0.0771], ["O", 0.0867, 0.9105, 0.1588], ["O", 0.7631, 0.3119, 0.229]]}, "structure_after_r2scan": {"lattice_angstrom": [[11.95, -0.111, 0.175], [-0.111, 11.427, -0.186], [0.175, -0.186, 11.597]], "sites_fractional": [["O", 0.812, 0.0963, 0.9419], ["Be", 0.9372, 0.8889, 0.8474], ["O", 0.8735, 0.3152, 0.9971], ["O", 0.7103, 0.7201, 0.2343], ["Be", 0.819, 0.9673, 0.9814], ["O", 0.4372, 0.0998, 0.1627], ["Be", 0.9577, 0.8967, 0.1279], ["Be", 0.8088, 0.4256, 0.9745], ["Ga", 0.0896, 0.2128, 0.8084], ["O", 0.9284, 0.7334, 0.1531], ["Ga", 0.7818, 0.1962, 0.5455], ["N", 0.6291, 0.8842, 0.6234], ["N", 0.6102, 0.2092, 0.8121], ["O", 0.0981, 0.8068, 0.3549], ["Ga", 0.0187, 0.6513, 0.259], ["O", 0.3386, 0.4734, 0.7004], ["Ga", 0.2909, 0.0501, 0.1564], ["Ga", 0.7764, 0.9264, 0.5549], ["Ga", 0.6969, 0.471, 0.5584], ["O", 0.4145, 0.2733, 0.732], ["Be", 0.0426, 0.6396, 0.6737], ["O", 0.5079, 0.3542, 0.1386], ["Be", 0.9642, 0.0575, 0.6632], ["O", 0.2684, 0.0711, 0.722], ["Ga", 0.6533, 0.4063, 0.1787], ["N", 0.7852, 0.5609, 0.4487], ["Ga", 0.2939, 0.6227, 0.6576], ["N", 0.0231, 0.3575, 0.7407], ["Be", 0.3115, 0.3525, 0.7604], ["O", 0.3486, 0.8735, 0.842], ["N", 0.5479, 0.7094, 0.4381], ["O", 0.183, 0.9719, 0.9135], ["Be", 0.5242, 0.9687, 0.5951], ["Ga", 0.2888, 0.2867, 0.4388], ["O", 0.5657, 0.4564, 0.7984], ["Ga", 0.6645, 0.1229, 0.9304], ["Ga", 0.8893, 0.4349, 0.7205], ["Be", 0.373, 0.1346, 0.6661], ["Ga", 0.7553, 0.8834, 0.243], ["O", 0.4771, 0.0545, 0.6857], ["Be", 0.8292, 0.7494, 0.8787], ["Ga", 0.1252, 0.4505, 0.8242], ["O", 0.5591, 0.7673, 0.8424], ["Ga", 0.2768, 0.2759, 0.9955], ["Be", 0.5338, 0.382, 0.3891], ["Ga", 0.6777, 0.5855, 0.8295], ["O", 0.9723, 0.3266, 0.4635], ["O", 0.6285, 0.1448, 0.5719], ["O", 0.5987, 0.2559, 0.37], ["O", 0.9896, 0.9527, 0.7399], ["N", 0.0761, 0.1456, 0.6492], ["Be", 0.9761, 0.8253, 0.6827], ["O", 0.8415, 0.0675, 0.6181], ["O", 0.5971, 0.9788, 0.9032], ["O", 0.8648, 0.8113, 0.6091], ["Ga", 0.4812, 0.423, 0.6738], ["N", 0.0317, 0.1519, 0.9472], ["Be", 0.4925, 0.2161, 0.0879], ["Ga", 0.6696, 0.6207, 0.356], ["Be", 0.8769, 0.0312, 0.3504], ["Ga", 0.3938, 0.6688, 0.3904], ["Ga", 0.1715, 0.7949, 0.1219], ["N", 0.9545, 0.7391, 0.8195], ["Ga", 0.0269, 0.2175, 0.3413], ["O", 0.1972, 0.3935, 0.5222], ["O", 0.7959, 0.8797, 0.8511], ["O", 0.7236, 0.9194, 0.0751], ["O", 0.2532, 0.0066, 0.3083], ["Ga", 0.7938, 0.6476, 0.1039], ["O", 0.1538, 0.5992, 0.7455], ["Ga", 0.068, 0.2995, 0.5878], ["O", 0.5141, 0.8549, 0.0947], ["Be", 0.1953, 0.2781, 0.1953], ["Ga", 0.1581, 0.7873, 0.4952], ["O", 0.4706, 0.9682, 0.47], ["N", 0.3634, 0.1666, 0.5148], ["N", 0.0045, 0.069, 0.3903], ["Ga", 0.0762, 0.6841, 0.8911], ["O", 0.5465, 0.4245, 0.5305], ["Be", 0.7216, 0.2286, 0.3255], ["O", 0.4259, 0.7107, 0.6858], ["Ga", 0.5181, 0.1617, 0.465], ["O", 0.4071, 0.3501, 0.3578], ["N", 0.7711, 0.486, 0.0999], ["N", 0.2064, 0.1681, 0.1016], ["O", 0.9533, 0.929, 0.9842], ["O", 0.3032, 0.8862, 0.0969], ["O", 0.208, 0.9455, 0.5392], ["O", 0.59, 0.4855, 0.3098], ["O", 0.1602, 0.651, 0.1774], ["O", 0.0097, 0.2533, 0.1819], ["Ga", 0.3165, 0.018, 0.4495], ["N", 0.7699, 0.3443, 0.6286], ["Ga", 0.0944, 0.9624, 0.3186], ["N", 0.7845, 0.4601, 0.8454], ["Be", 0.274, 0.9811, 0.8153], ["Be", 0.0736, 0.1834, 0.0769], ["Ga", 0.5318, 0.8573, 0.3628], ["O", 0.0748, 0.7585, 0.6229], ["N", 0.9411, 0.5556, 0.6244], ["O", 0.1828, 0.2645, 0.3265], ["O", 0.9973, 0.4922, 0.1745], ["Be", 0.2606, 0.8676, 0.9453], ["O", 0.7972, 0.152, 0.3916], ["O", 0.1907, 0.7519, 0.9664], ["O", 0.4248, 0.2317, 0.9664], ["O", 0.6161, 0.961, 0.2797], ["N", 0.2527, 0.3938, 0.1233], ["Ga", 0.8244, 0.6588, 0.591], ["Be", 0.0642, 0.0139, 0.9476], ["O", 0.8819, 0.9715, 0.2147], ["Be", 0.9026, 0.1895, 0.9611], ["O", 0.0856, 0.5352, 0.956], ["Ga", 0.6544, 0.8932, 0.7819], ["O", 0.3252, 0.5479, 0.3093], ["Be", 0.5798, 0.1355, 0.696], ["Be", 0.1732, 0.0454, 0.636], ["Be", 0.4381, 0.7892, 0.7997], ["N", 0.2175, 0.3217, 0.8526], ["N", 0.6803, 0.6167, 0.6632], ["N", 0.0522, 0.5745, 0.392], ["Ga", 0.6887, 0.3443, 0.7795], ["Be", 0.4048, 0.8335, 0.1584], ["Ga", 0.9393, 0.4932, 0.4642], ["N", 0.2701, 0.664, 0.5033], ["Ga", 0.1384, 0.5034, 0.1041], ["N", 0.729, 0.6894, 0.9581], ["Ga", 0.6253, 0.8151, 0.9894], ["Ga", 0.5706, 0.0106, 0.1347], ["Ga", 0.195, 0.5313, 0.4208], ["O", 0.4043, 0.7968, 0.2866], ["Be", 0.4801, 0.2416, 0.8485], ["Ga", 0.5713, 0.7205, 0.6046], ["O", 0.7986, 0.9177, 0.4015], ["Ga", 0.3814, 0.4208, 0.2171], ["Ga", 0.8931, 0.3697, 0.1521], ["O", 0.6146, 0.1574, 0.0776], ["O", 0.0846, 0.919, 0.1579], ["O", 0.7653, 0.3097, 0.2347]]}, "run_times": ["r²SCAN and HSE06 on the channel's crystal in our DFT code (4 atoms): 11 s on 16 vCPUs (Intel Xeon).", "melt, quench and vibrations of the glass with PET-MAD, 6 runs (139 atoms): 2,991 to 3,067 s each on 4 vCPUs (AMD EPYC).", "r²SCAN relaxation of the glass in our DFT code, 6 runs (139 atoms): 211 to 377 s each on 16 vCPUs (AMD EPYC, Intel Xeon).", "levels of the glass in our DFT code, once with HSE06 and twice with dielectric-dependent PBE0, 6 runs (139 atoms): 405 to 695 s each on 16 vCPUs (AMD EPYC, Intel Xeon).", "melt and quench of the insulator on the channel with PET-MAD, 10 runs (325 atoms): 793 to 2,318 s each on 16 vCPUs (AMD EPYC, Intel Xeon).", "r²SCAN relaxation of the stack in our DFT code, 10 runs (415 atoms): 409 to 897 s each on 16 vCPUs (AMD EPYC, Intel Xeon)."]}